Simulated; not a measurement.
{"formula": "BaZnBi2", "space_group": "P4/nmm", "property": "orbital make-up of the electronic states", "method": {"name": "r²SCAN+rVV10, with Löwdin's projections of the states", "program": "our DFT code", "known_error": "In our tests on 61 crystals, our DFT code and VASP agreed within 0.05 eV on a centre and 1 point on a share nine times in ten, but another choice of orbitals often changes a share by 10 to 60% of itself, and typically moves a centre by 0.1 eV, or by 0.3 for an early metal's d and 0.7 for a metal's p."}, "notes": ["Our DFT code projects the states on free atoms' orbitals, made orthogonal by Löwdin's method, and our own script averages over energy, so counts and shares are approximate.", "A shell's centre is the mean energy of the middle 80% of its filled states, over all its element's atoms, and its marks are the means around their 10% and 90% points. Its count includes its share of the bonds, so a formally empty shell has one too.", "In our tests against measurement (in arXiv:1505.05245 and arXiv:2007.11150), r²SCAN put the d states of Zn and Cd 1.6 to 3.2 eV too high.", "Energies are from the Fermi level, and states are counted down to −17 eV. A shell may have gaps between its marks, so its centre is a mean and needn't be a level. Weight in a distant band can pull a mark far out, and the centre too.", "Densities of states are of both spins, and are converged to about 5%, except beside narrow peaks and in dips. Those at the Fermi level are averaged over about 0.1 eV, so beside a steep edge they take in its tail.", "The rest of the states lies in shells that aren't named, such as most elements' outer s, or in no orbital, as between the atoms. Most metals' empty p shells aren't projected on, so their neighbours' counts and shares take in part of that weight.", "The empty d shell of Ba is projected on for the shares, and not for the counts.", "The d shell of Ba is wide enough to take in part of the neighbours' states, so its weight at the Fermi level can be too high.", "These states are calculated without spin–orbit coupling, which would split Ba 5p and Bi 6p."], "structure": {"origin_choice": 2, "cell": {"a": 4.61, "c": 11.913}, "sites": [["Ba", "2c", 0.25, 0.25, 0.2594], ["Zn", "2a", 0.75, 0.25, 0], ["Bi", "2b", 0.75, 0.25, 0.5], ["Bi", "2c", 0.25, 0.25, 0.8609]], "relaxed_in": "r²SCAN+rVV10", "starting_structure": "a calculated one from the Alexandria database"}, "values": {"filled_shells": {"Ba 5p": {"electrons_per_atom": 6.0, "centre_eV": -13.82, "lower_mark_eV": -14.0, "upper_mark_eV": -13.2}, "Zn 3d": {"electrons_per_atom": 10.0, "centre_eV": -7.63, "lower_mark_eV": -7.8, "upper_mark_eV": -7.5}, "Bi 6s": {"electrons_per_atom": 1.9, "centre_eV": -10.69, "lower_mark_eV": -11.9, "upper_mark_eV": -7.4}, "Bi 6p": {"electrons_per_atom": 4.1, "centre_eV": -2.16, "lower_mark_eV": -5.4, "upper_mark_eV": -0.6}}, "states_at_the_fermi_level_per_eV_per_atom": 0.15, "mean_states_per_eV_per_atom_in_ranges_from_the_fermi_level": {"−1.5 to 0 eV": 0.59, "−0.3 to 0 eV": 0.3, "0 to 0.3 eV": 0.081, "0 to 1.5 eV": 0.21}, "shares_at_the_fermi_level_percent": {"Bi 6p": 59, "Ba 5d": 32, "Bi 6s": 2, "the rest": 7}, "states_at_the_fermi_level_per_eV_per_atom_of_its_element": {"Ba 5d": 0.19, "Zn 3d": 0.001, "Bi 6s": 0.007, "Bi 6p": 0.17}}, "ground_state": {"method": "r²SCAN+rVV10", "program": "our DFT code", "energy_above_hull_meV_per_atom": 3, "magnetic_order": "none"}, "notes_on_the_results": {"notes": ["Within 1.5 eV of the Fermi level the density of states, per eV and atom and averaged over about 0.1 eV, is highest (0.89) at −1.15 eV. It stays above half of that from −2.88 to −0.48 eV, which reaches beyond those 1.5 eV. Within 1.5 eV of the Fermi level it is lowest (0.061) at +0.10 eV.", "The remaining notes are on the crystal's structure and ground state.", "Spin–orbit coupling takes the ground state's density of states at the Fermi level from 0.15 to 0.21 per eV per atom."]}, "run_times": {"this_property": ["Our DFT code, r²SCAN+rVV10 single point with density of states, 2 runs (8 atoms, 192 k-points, 1,176-point k-mesh for the density of states): 19 to 21 s each on 16 vCPUs (AMD EPYC).", "Of these, the runs added for the analysis of the shells (methods run: r²SCAN+rVV10) used 5.1 vCPU-minutes.", "Of these, the runs added for the analysis of the Fermi level (methods run: r²SCAN+rVV10) used 5.6 vCPU-minutes.", "A calculation may also rest on runs that weren't added for it."]}}